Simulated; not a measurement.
{"material": "amorphous SiO₂/largely crystalline HfO₂ with an oxide layer of Th, at 3.6×10¹⁴ cations/cm²", "family": "thinner and thicker dipole layers between amorphous silica and largely crystalline hafnia", "design": {"dopant": "Th", "codopant": null, "share": 50, "cations": 4}, "added_cations_1e14_per_cm2": {"Th": 3.63}, "method": "Learned potentials made this structure. NEP89 quenched the two films, and PET-MAD relaxed them, and then, with every mass set to 25 u, melted the middle of the stack at 5000 K, held it at 3200 K for 4.5 ps, cooled it to 1400 K in 9 ps and then to 100 K, and relaxed it. r²SCAN at 500 eV (PAW, Γ point, dipole correction) then relaxed it for up to 12 steps, towards 0.12 eV/Å. Atoms tagged 0 stayed where the potentials put them, and those tagged 2 moved as one body. The undoped stacks' and crystalline oxides' values were calculated beforehand in the DFT code, with the same PAW files. A threshold shift is the vacuum step of a blank, which is the same stack with a layer of HfO₂, less this stack's. The blank's layer has as many cations as this one. What HSE06 adds to the blank is taken from a blank with eight. No cell was tested for whether bonds still join the silica to the hafnia.", "check_against_measurements": "At this dose the method failed its check. With La, Al and Y, mean shifts from the blank were 0.165 V off, where predicting no shift gives 0.166, though the three came out in the measured order. From the stack with no layer, which wasn't the check's zero, they were 0.05 V off. The measured values were interpolated or scaled from other doses, and the other elements and quantities are unchecked at this one. No measured shift was compared for Th.", "limits": "There is no silicon channel, gate metal or fixed charge, and the layer was put at the interface by hand. The potentials have no explicit long-range electrostatics. PET-MAD's energies favour large dipoles more than r²SCAN's do, so it probably exaggerates differences between layers. The slab's free faces can set its gap. The melt's height is fixed by an assumed volume for each oxide, which the added thickness mostly repeats.", "note": "This is one small glass. Its step scatters from glass to glass by 0.6 to 1.2 V, depending on the layer, so only the mean of many is a prediction. A state's shares are as the DFT code divides it among the atoms, and another division would give other shares.", "zero_of_the_shifts": "The blank only adds HfO₂ to HfO₂, which should shift nothing, yet its vacuum step lies 0.21 ± 0.05 V from that of the stack with no layer, for an unknown cause. So the zero of these shifts is unsure by about that much, and those from the blank were mostly more negative than the measured ones.", "threshold_shift_of_all_cells_V": {"mean": -0.391, "standard_error": 0.071, "cells": 128, "mean_from_the_stack_with_no_layer": -0.178}, "r2SCAN": {"vacuum_step_hafnia_less_silica_eV": -1.336, "slab_gap_eV": 4.445, "highest_filled_state_shares": {"O": 0.94, "Si": 0.01, "Hf": 0.04, "Th": 0.01}, "lowest_empty_state_shares": {"O": 0.39, "Si": 0.0, "Hf": 0.61, "Th": 0.0}, "threshold_shift_V": 1.01, "largest_force_left_eV_per_angstrom": 0.083, "dopants": {"Th": {"effective_coordination_number": 5.62, "oxygen_bond_angstrom": 2.329, "share_of_its_oxygens_on_Si": 0.8, "share_of_its_oxygens_on_Hf": 0.4}}, "Si_O_Si_bridges": 36, "oxygens_on_one_Si": 25, "O_O_bonds": 0}, "structure_from_the_learned_potentials": {"cell_angstrom": [10.5, 10.5, 29.0], "elements": "O Si O O O O Si O O O Si O O O Si O O Si O Si O Si O O O Si O Si Si O Si Si O O O O Si O O O O O Si O O O O O Si Si Si Si O O O O O O O O Si O O Si Si Si O O Si O Si O Hf O O O Hf Hf Hf O O O Hf Hf O O O Hf Hf O O Hf O O O O Hf O O Hf Hf Hf O O O O O O Hf O Hf O O O O O Hf O Hf Hf O Hf O Hf O O O O O O Hf O Hf O O O O O Hf Hf O O O O O O Th O O Th O O Th O Th O", "tags": "101011110110010110111010100010111101110000100001001010100100000101101100222222211122122112121111122112221122211121212121212121212211221212111211111111111111", "positions_angstrom": [[6.646, 3.047, 19.043], [9.276, 6.598, 9.191], [0.318, 1.658, 10.76], [2.996, 5.014, 5.474], [7.117, 1.536, 11.785], [8.529, 7.234, 13.27], [3.12, 0.918, 16.582], [6.049, 10.004, 10.477], [1.563, 6.036, 7.205], [8.723, 6.4, 10.699], [10.205, 0.325, 11.457], [9.256, 2.443, 7.758], [2.486, 1.594, 9.198], [1.674, 4.582, 13.491], [8.118, 1.306, 7.647], [1.466, 0.59, 17.187], [5.459, 5.542, 14.212], [5.619, 5.34, 8.745], [4.112, 7.679, 12.768], [4.508, 0.108, 10.485], [10.161, 0.578, 13.067], [3.418, 9.474, 7.728], [0.67, 9.592, 11.126], [8.483, 7.932, 8.672], [1.703, 9.088, 14.005], [4.455, 5.193, 6.176], [5.246, 6.572, 5.814], [1.819, 4.564, 6.541], [5.199, 5.847, 18.653], [4.248, 5.209, 7.834], [2.54, 8.299, 15.186], [1.435, 2.561, 10.038], [3.99, 5.075, 12.299], [4.838, 1.022, 16.003], [0.328, 7.123, 9.137], [6.325, 6.757, 12.059], [2.115, 5.231, 14.918], [2.223, 3.486, 11.123], [0.644, 3.569, 9.045], [4.739, 2.2, 7.891], [10.146, 8.079, 6.763], [4.772, 8.794, 7.152], [7.887, 6.233, 12.115], [6.522, 4.073, 8.225], [7.016, 1.912, 6.613], [3.622, 9.763, 9.33], [6.17, 6.789, 8.272], [3.746, 10.167, 11.883], [5.922, 2.996, 7.134], [5.887, 7.631, 6.899], [7.325, 0.536, 10.535], [8.675, 8.676, 7.247], [1.739, 8.362, 16.605], [8.685, 10.321, 7.295], [8.78, 10.378, 10.797], [0.257, 4.085, 6.438], [2.465, 3.141, 7.062], [7.714, 4.636, 12.319], [2.119, 8.528, 7.581], [7.323, 1.287, 9.062], [10.026, 3.853, 7.891], [3.101, 0.407, 6.995], [5.366, 3.873, 5.874], [4.972, 6.347, 12.853], [0.922, 7.451, 7.644], [4.946, 4.104, 14.836], [4.691, 1.7, 10.68], [9.201, 5.213, 8.292], [2.364, 4.824, 12.034], [5.407, 5.102, 10.26], [3.167, 1.871, 7.743], [7.318, 8.254, 6.409], [9.641, 2.293, 21.997], [8.286, 9.296, 23.457], [3.036, 5.792, 23.467], [8.286, 5.792, 23.459], [9.654, 5.791, 21.99], [6.985, 4.04, 23.096], [9.654, 9.294, 21.988], [4.14, 2.166, 19.87], [1.61, 9.229, 19.253], [4.21, 5.917, 19.97], [1.739, 7.542, 23.097], [6.991, 7.543, 23.088], [1.734, 6.244, 18.949], [8.228, 0.556, 21.507], [5.836, 2.295, 23.525], [0.088, 2.267, 17.864], [8.32, 7.556, 19.367], [2.978, 4.035, 21.516], [9.355, 4.061, 17.77], [1.732, 0.544, 23.104], [2.596, 0.96, 14.997], [6.7, 9.909, 14.445], [5.94, 3.634, 16.018], [9.392, 5.792, 19.84], [0.515, 0.568, 14.846], [0.584, 2.293, 23.526], [5.507, 4.04, 21.712], [5.463, 2.509, 17.55], [2.873, 3.679, 19.275], [4.402, 5.793, 21.994], [0.258, 4.04, 21.714], [5.846, 5.798, 23.517], [5.006, 2.857, 13.723], [10.387, 2.096, 15.856], [2.99, 7.545, 21.513], [5.506, 0.547, 21.712], [4.39, 2.294, 22.004], [6.813, 5.922, 18.959], [2.839, 0.472, 19.421], [1.52, 2.013, 19.514], [5.847, 9.291, 23.518], [4.141, 9.341, 19.957], [5.517, 7.544, 21.7], [9.383, 9.258, 19.857], [6.985, 0.546, 23.096], [4.555, 4.436, 18.133], [4.401, 9.294, 21.996], [0.274, 9.278, 17.694], [3.028, 2.296, 23.485], [3.024, 7.692, 19.387], [8.229, 4.034, 21.508], [8.192, 4.079, 19.408], [0.595, 5.796, 23.521], [7.016, 9.027, 18.976], [3.035, 9.296, 23.468], [9.222, 2.282, 19.736], [0.258, 0.547, 21.713], [2.977, 0.556, 21.518], [8.251, 8.653, 14.663], [3.413, 4.341, 15.379], [1.733, 4.04, 23.103], [8.278, 2.295, 23.476], [4.622, 7.234, 17.964], [0.268, 7.543, 21.704], [3.692, 10.257, 17.678], [8.241, 7.545, 21.503], [8.063, 0.391, 19.309], [0.258, 5.614, 17.763], [6.646, 0.789, 17.893], [0.594, 9.29, 23.52], [9.852, 9.559, 15.6], [1.36, 3.904, 18.005], [1.777, 6.17, 11.415], [7.368, 7.968, 16.201], [5.726, 9.278, 16.995], [9.725, 7.501, 17.849], [2.658, 6.751, 14.698], [5.949, 3.405, 11.591], [9.52, 0.423, 17.966], [4.027, 9.006, 15.267], [4.781, 0.41, 13.835], [0.866, 5.418, 15.911], [2.193, 8.294, 11.829], [3.368, 2.267, 17.521]]}, "structure_after_r2SCAN": {"cell_angstrom": [10.5, 10.5, 29.0], "elements": "O Si O O O O Si O O O Si O O O Si O O Si O Si O Si O O O Si O Si Si O Si Si O O O O Si O O O O O Si O O O O O Si Si Si Si O O O O O O O O Si O O Si Si Si O O Si O Si O Hf O O O Hf Hf Hf O O O Hf Hf O O O Hf Hf O O Hf O O O O Hf O O Hf Hf Hf O O O O O O Hf O Hf O O O O O Hf O Hf Hf O Hf O Hf O O O O O O Hf O Hf O O O O O Hf Hf O O O O O O Th O O Th O O Th O Th O", "tags": "101011110110010110111010100010111101110000100001001010100100000101101100222222211122122112121111122112221122211121212121212121212211221212111211111111111111", "positions_angstrom": [[6.784, 2.479, 18.948], [9.276, 6.598, 9.191], [0.304, 1.567, 10.706], [2.996, 5.014, 5.474], [7.016, 1.178, 11.841], [8.757, 6.742, 13.299], [3.278, 0.459, 16.42], [6.122, 9.832, 10.257], [1.563, 6.036, 7.205], [8.748, 6.343, 10.683], [10.307, 0.15, 11.331], [9.256, 2.443, 7.758], [2.486, 1.594, 9.198], [1.74, 4.355, 13.434], [8.118, 1.306, 7.647], [1.643, 0.092, 17.05], [5.571, 5.203, 14.225], [5.619, 5.34, 8.745], [4.216, 7.381, 12.667], [4.616, -0.0, 10.422], [10.292, 0.264, 12.955], [3.418, 9.474, 7.728], [0.813, 9.471, 10.938], [8.483, 7.932, 8.672], [1.897, 8.632, 13.826], [4.455, 5.193, 6.176], [5.246, 6.572, 5.814], [1.819, 4.564, 6.541], [5.359, 5.296, 18.498], [4.248, 5.209, 7.834], [2.789, 7.894, 15.007], [1.405, 2.511, 10.013], [4.094, 4.776, 12.316], [5.016, 0.594, 15.87], [0.328, 7.123, 9.137], [6.472, 6.454, 12.191], [2.292, 4.863, 14.874], [2.265, 3.347, 11.089], [0.644, 3.569, 9.045], [4.739, 2.2, 7.891], [10.146, 8.079, 6.763], [4.772, 8.794, 7.152], [8.021, 5.916, 12.093], [6.522, 4.073, 8.225], [7.016, 1.912, 6.613], [3.622, 9.763, 9.33], [6.17, 6.789, 8.272], [3.977, 9.994, 11.847], [5.922, 2.996, 7.134], [5.887, 7.631, 6.899], [7.372, 0.376, 10.471], [8.675, 8.676, 7.247], [1.978, 7.947, 16.423], [8.685, 10.321, 7.295], [8.853, 10.27, 10.672], [0.257, 4.085, 6.438], [2.465, 3.141, 7.062], [7.872, 4.307, 12.08], [2.119, 8.528, 7.581], [7.323, 1.287, 9.062], [10.026, 3.853, 7.891], [3.101, 0.407, 6.995], [5.366, 3.873, 5.874], [5.062, 6.048, 12.885], [0.922, 7.451, 7.644], [5.09, 3.721, 14.777], [4.756, 1.585, 10.534], [9.201, 5.213, 8.292], [2.459, 4.65, 12.014], [5.409, 5.084, 10.261], [3.167, 1.871, 7.743], [7.318, 8.254, 6.409], [9.785, 1.698, 21.84], [8.43, 8.702, 23.3], [3.179, 5.198, 23.31], [8.429, 5.198, 23.302], [9.797, 5.197, 21.833], [7.128, 3.446, 22.939], [9.797, 8.699, 21.832], [4.287, 1.58, 19.697], [1.774, 8.648, 19.083], [4.417, 5.399, 19.833], [1.883, 6.948, 22.94], [7.134, 6.949, 22.932], [1.917, 5.592, 18.894], [8.371, -0.038, 21.35], [5.98, 1.7, 23.368], [0.204, 1.705, 17.724], [8.484, 7.012, 19.185], [3.121, 3.441, 21.359], [9.482, 3.492, 17.628], [1.875, -0.05, 22.947], [2.769, 0.52, 14.846], [6.959, 9.407, 14.471], [6.076, 3.186, 15.939], [9.55, 5.224, 19.678], [0.713, 0.117, 14.689], [0.727, 1.698, 23.37], [5.65, 3.446, 21.555], [5.607, 1.984, 17.441], [2.988, 3.097, 19.104], [4.545, 5.199, 21.838], [0.401, 3.446, 21.557], [5.989, 5.204, 23.36], [5.202, 2.552, 13.594], [10.509, 1.566, 15.734], [3.134, 6.95, 21.356], [5.649, -0.048, 21.556], [4.533, 1.7, 21.847], [6.974, 5.354, 18.786], [2.975, -0.111, 19.271], [1.669, 1.441, 19.372], [5.99, 8.697, 23.362], [4.29, 8.747, 19.787], [5.66, 6.95, 21.544], [9.531, 8.681, 19.73], [7.128, -0.049, 22.939], [4.701, 3.885, 18.025], [4.544, 8.7, 21.84], [0.467, 8.737, 17.491], [3.171, 1.701, 23.328], [3.17, 7.104, 19.238], [8.372, 3.439, 21.351], [8.326, 3.515, 19.256], [0.738, 5.202, 23.364], [7.159, 8.476, 18.884], [3.179, 8.701, 23.312], [9.365, 1.706, 19.593], [0.401, -0.047, 21.556], [3.12, -0.038, 21.361], [8.468, 8.138, 14.686], [3.535, 3.875, 15.276], [1.876, 3.446, 22.946], [8.422, 1.7, 23.319], [4.765, 6.666, 17.791], [0.412, 6.949, 21.547], [3.873, 9.806, 17.519], [8.385, 6.951, 21.346], [8.219, -0.183, 19.17], [0.393, 5.041, 17.712], [6.805, 0.235, 17.756], [0.737, 8.696, 23.363], [10.097, 9.068, 15.47], [1.479, 3.322, 17.843], [1.946, 6.011, 11.361], [7.619, 7.465, 16.247], [5.864, 8.747, 16.898], [9.954, 6.96, 17.72], [2.98, 6.318, 14.678], [6.005, 3.235, 11.442], [9.68, -0.157, 17.83], [4.255, 8.615, 15.114], [5.198, 0.113, 13.726], [1.065, 5.053, 15.881], [2.405, 8.149, 11.602], [3.508, 1.81, 17.346]]}, "run_times": ["melt and quench of 2 cells with the learned potential PET-MAD, 64 runs (156 atoms): 2,173 to 4,870 s each on 4 vCPUs (AMD EPYC, Intel Xeon).", "r²SCAN relaxation, 128 runs (156 atoms): 116 to 802 s each on 16 vCPUs (AMD EPYC, Intel Xeon).", "HSE06 single point, 4 runs (156 atoms): 356 to 681 s each on 16 vCPUs (AMD EPYC, Intel Xeon)."]}